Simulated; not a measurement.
{"formula": "V12GaAl3", "space_group": "Pmmm", "property": "magnetic ground state among collinear orders", "method": {"name": "r²SCAN", "program": "dft", "known_error": "On metals of V to Ni other than oxides and halides in our tests, it told rightly whether a magnet has a net moment or is an antiferromagnet in 82 of 96, made strong magnets' net moments 14% too large on average, and gave moments to 13 of 22 that have no magnetic order. Its competing phases and elements may have used any of our builds. Put on one zero, their energies agreed within 0.13 meV per atom in nine of ten, but about one magnetic run in fifty ended in another state."}, "notes": ["The moments are spins alone, and a site's is that within a sphere whose radius is about 0.4 of its atom's shortest bond.", "A label such as V1 counts that element's sites, in the structure's order.", "Plain r²SCAN's moments in the antiferromagnetic metals that we tested were about right where the measured ones are large, but 1 to 2 μB too high where those are about 2 μB or less. Plain r²SCAN also gives moments, small or large, to many metals that have no magnetic order."], "caution": "Some of these results are doubtful; see the notes after them.", "structure": {"cell": {"a": 4.816, "b": 4.805, "c": 9.579}, "sites": [["V", "2i", 0.2505, 0, 0], ["V", "2j", 0.2534, 0, 0.5], ["V", "2r", 0, 0.5, 0.1242], ["V", "2r", 0, 0.5, 0.3723], ["V", "4v", 0.5, 0.2477, 0.2501], ["Ga", "1f", 0.5, 0.5, 0], ["Al", "1h", 0.5, 0.5, 0.5], ["Al", "2q", 0, 0, 0.25]], "relaxed_in": "r²SCAN", "starting_structure": "a calculated one from the Alexandria database"}, "values": {"magnetic_order": "antiferromagnetic", "kind_of_order_is_decided_in_this_method": true, "net_moment_μB_per_formula_unit": 0.0, "site_moments_μB": {"V1": [1.12, -1.12], "V2": [0.98, -0.98], "V3": [0.8, -0.8], "V4": [0.95, -0.95], "V5": [0.25, -0.25]}, "list_of_orders": [{"order": "the ground state's order (spins opposed in all of the V2–V2 pairs at 2.38 Å and all of the V3–V3 pairs at 2.38 Å)", "energy_meV_per_magnetic_atom": -15.8}, {"order": "spins opposed in all of the V2–V2 pairs at 2.38 Å and none of the V3–V3 pairs at 2.38 Å", "energy_meV_per_magnetic_atom": -9.4}, {"order": "parallel spins (0.2 to 0.7 μB on V)", "energy_meV_per_magnetic_atom": 0}]}, "ground_state": {"method": "r²SCAN", "program": "dft", "energy_above_hull_meV_per_atom": 83}, "notes_on_the_results": {"notes": ["By their coarse meshes of k-points, the list's energies can be several meV off.", "Spins are opposed in all of the V2–V2 pairs at 2.38 Å and in all of the V3–V4 pairs at 2.38 Å.", "This is the lowest state found from 66 collinear starts. The list's distances and energies, per magnetic atom, are from rougher runs with fewer k-points, on one structure close to the final one. With the two compared states relaxed and with the full k-points, this state lies 14.2 meV per magnetic atom below parallel spins. The atoms that count as magnetic here are 2/3 of the V.", "Parallel spins gain 16.8 meV per magnetic atom over the state without moments, to which they first led, when they are relaxed from the opposed order's symmetrised structure and larger moments. That shifts atoms by up to 0.07 Å, and the gain includes any tilts or other moves that come with it. The comparison of the orders is with that state.", "In its magnetic order, a distortion shifts atoms by up to 0.04 Å, which is averaged out in the structure that is given."]}}